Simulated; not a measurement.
{"formula": "IrPtSb4", "space_group": "P2_1/c", "property": "Mössbauer parameters", "of": {"nucleus": "121Sb"}, "method": {"name": "r²SCAN", "program": "dft", "known_error": "In our tests its isomer shifts missed 16 measured ones by 0.5 mm/s on average, and its quadrupole couplings missed 83 measured ones of various elements, three of them Sb's, by 10% in the median."}, "notes": ["The parameters are for atoms at rest. Velocities are for the γ ray of 37.13 keV. The coupling is eQVzz, for the ground level's tabulated quadrupole moment Q of −543 mb (Stone, IAEA, INDC(NDS)-0833, 2021). A site's number counts its element's sites in the structure's order.", "The isomer shift is against InSb, from the density at the nucleus by a straight line that is fitted to the measured shifts of 16 sites. In our tests that line put InSb itself at +0.47 mm/s, and not at zero. How well it ranks similar crystals hasn't been tested.", "Spin–orbit coupling is left out, which can move the gradients at and beside Ir, Pt and Sb. In our tests it moved some heavy elements' by next to nothing, and Bi's in Bi₂Se₃ by over half.", "Where the asymmetry is near 1, the signs and Vzz's axis say little."], "structure": {"cell": {"a": 6.469, "b": 6.48, "c": 6.479, "beta": 90.68}, "sites": [["Ir", "2a", 0, 0, 0], ["Pt", "2d", 0.5, 0, 0.5], ["Sb", "4e", 0.1199, 0.1284, 0.6305], ["Sb", "4e", 0.3702, 0.6246, 0.6214]], "relaxed_in": "r²SCAN", "starting_structure": "a calculated one from the Alexandria database"}, "values": {"sites": {"Sb1": {"isomer_shift_mm_per_s": -0.19, "quadrupole_coupling_mm_per_s": 4.94, "Vzz_1e21_V_per_m2": -11.3, "asymmetry": 0.92, "Vzz_axis": "at 32° to its shortest bond (to Ir)"}, "Sb2": {"isomer_shift_mm_per_s": -0.24, "quadrupole_coupling_mm_per_s": 4.79, "Vzz_1e21_V_per_m2": -10.9, "asymmetry": 0.4, "Vzz_axis": "towards a neighbouring Ir"}}, "mean_isomer_shift_mm_per_s": -0.22}, "ground_state": {"method": "r²SCAN", "program": "dft", "energy_above_hull_meV_per_atom": 59, "magnetic_order": "none"}, "notes_on_the_results": {"notes": ["By Löwdin's projections, Sb1's valence shell holds 1.70 s and 3.25 p electrons, of which the p orbital along the axis of Vzz holds 1.15 electrons, and the two across it 1.05 each on average; Sb2's valence shell holds 1.70 s and 3.26 p electrons, of which the p orbital along the axis of Vzz holds 1.15 electrons, and the two across it 1.05 each on average. These counts move charge from anions to cations, so they compare only between sites with like neighbours, and to about 0.03 electron. In our tests an imbalance of under 0.2 electron followed the gradient poorly. In a few test crystals an s electron was worth about −19 mm/s of shift, and a p electron +1."]}, "run_times": {"this_property": ["r²SCAN single point with electric field gradients, 2 runs (12 atoms): 8 s (320 k-points) and 17 s (686 k-points) on 16 vCPUs (AMD EPYC).", "r²SCAN single point (12 atoms, 320 k-points): 22 s on 16 vCPUs (AMD EPYC).", "Together these used 13 vCPU-minutes."]}}